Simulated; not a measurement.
{"film": "CuAl2", "face": "θ-CuAl₂(001)", "precursor": "[CuI]3", "co_reactants": ["AlI3", "H2"], "about": "A calculated cycle of thermal atomic layer deposition (ALD), in growth on one face of the film itself, so it says nothing of nucleation on another material. Its values are calculated, and use a measurement only where they say so. The precursor and the process may never have been tried, and volatility wasn't calculated. * marks an adsorbed species, (g) a gas and (s) a solid. Formulas show which atoms are joined, and no multiple bonds.", "caveat": "In rev-vdW-DF2's tests of this slab with Cl, CO and an adatom, a finer k-mesh than the energies' moved an energy of adsorption by up to 0.07 eV (5.8%), a wider cell (where the site was the same) by 0.02 eV (1.8%), and more held layers by 0.10 eV (8.0%), where the percentages are of those energies' mean size. The film is taken to be this form of the crystal, though it may grow in another, or be amorphous.", "series": ["Thermal ALD on θ-CuAl₂(001) with AlI3 and then H2, in which the metal's precursor changes", "Thermal ALD on θ-CuAl₂(001) from [CuI]3, in which the co-reactant changes", "Thermal ALD from [CuI]3 and AlI3 and then H2, in which the film or its face changes"], "conditions": "[CuI]3 at 10 Pa for 2 s, then AlI3 at 100 Pa for 10 s, then H2 at 100 Pa for 10 s, each followed by 5 s in vacuum. Single CuI units are in equilibrium with larger molecules, which are taken to land as such units with no barrier. Single AlI3 units are in equilibrium with larger molecules, which are taken to land as such units with no barrier.", "method": {"slab": "The slab was cut from the crystal at rev-vdW-DF2's lattice (a = 6.044, c = 4.870 Å), and is 7.1 Å thick, with its lowest 55% of atoms held and Al outermost. In rev-vdW-DF2 it had the lowest surface energy of 29 endings of 9 low-index faces that aren't polar, each in its smallest cell, at chemical potentials midway between those of the film's equilibria with its two neighbouring solids.", "dft": "Plane-wave PAW DFT in our DFT code. Each adsorbed fragment and each step was calculated alone on a slab about 11 to 14 Å wide. Learned potentials proposed poses and paths, and rev-vdW-DF2 gave the structures and the adsorbates' harmonic vibrations. r²SCAN+rVV10, optB88-vdW and RPBE are single points on those. optB88-vdW is close kin to rev-vdW-DF2, so their agreement shows little. RPBE has no dispersion, and can leave a molecule unbound on those structures, which acts as a false barrier to its landing, so its kinetics means little for bulky precursors.", "network": "The steps were listed by rule: the loss of each ligand, the scissions of small fragments, chosen transfers of H and of ligands, and the ways to volatile products. A step outside that list may be faster. A metal complex or silane that any of our cycles doses is taken only in the pose in which it lands, even where a step makes it on the face. Some have a form that is lower by 0.2 to about 2 eV, so such a step can be far too slow. The co-reactant by itself runs on all this cycle's steps, which depend on the precursor's ligands, so its own deposit, and whether growth counts as self-limited, can differ greatly between cycles on one face.", "rates": "Harmonic transition-state theory, on the adsorbates' own modes less a saddle's lowest, with those under 50 cm⁻¹ raised to that, and ideal gases with their full entropy. There's no tunnelling, and equivalent paths count once. Diffusion and a molecule's landing in its adsorbed state are assumed to have no barrier. An atom joins or leaves a solid, with no barrier, as a bare adatom. On a flat face a lone one usually lies well above the solid, so the last ligand may leave more easily at a real step or island. A metal atom can also do so with one of the face's O, as at a kink, and in a further run with one halogen. Either can give etching, which may or may not be real. Where DFT's layers of a compound film's own elements, or of Al or Zn, gather into islands, atoms also pass straight between those and the solids, which can speed etching as well as growth, though a step's values are a lone adatom's. Other atoms first have to leave theirs.", "simulation": "Our own mean-field rate equations, with 15 sites a nm² and nothing fitted to measurements, ran from the clean face for up to 100 cycles. Residues can go on building up for thousands, so even a growth that isn't marked as still changing may later fall, or stop. By-products never return, one with a metal, Si or B but no C or H leaves no faster than its vapour pressure in that functional allows (where it isn't also a reactant, and the calculated solids and 100 Pa of O2 can make it up; RPBE's is often many powers of ten above the others', and can give false etching), and the face keeps its structure. In a cycle, residues stay on top and block the face, and a solid that their chemical potentials favour is only noted. The precursor was also run by itself, on the steps that all its cycles on this face share, and once more with its metal's carbides, nitrides, oxides and phosphides free to grow and one atomic layer of the film within reach. Any carbon of its own can also become graphite, with no barrier, in a third such run, and in no other. In those three its own O, and its N except on a nitride, are crowded as its other fragments are. No other solid has a surface of its own, so the model can miss the growth of an oxide that ends a real window. The cycles ended sooner only where they repeated exactly, or were very slow to integrate. Any others are marked as still changing if their deposit varied by over 5% plus 0.005 atoms a nm² in the last 30, unless they swing. A swing's mean can depend on the time steps. The metal and each calculated compound of the film's two elements can grow, with no barrier to nucleation or to mixing, though a bare metal atom reaches a compound only through its pure solid, and one atomic layer of the earlier film can react in each cycle, or in the whole of a reactant's run by itself. Many windows rest on that depth. Bare foreign adatoms that are under 1e-20 a site name no solid, unless the face also holds islands of them, or bare carbon chains.", "crowding": "A fragment's binding weakens as in DFT's layers of it, or of one with the same two or more atoms other than H, and steeply beyond the densest, which a small cell can make too sharp for a large ligand. Any other, and NH3, is raised by the layer's spreading pressure times its van der Waals footprint, and if it's volatile by at most its binding. Any attraction in DFT's layers is left out, unless single atoms gather into islands. A gas with a calculated vapour pressure counts as volatile above 1e-4 Pa, a sharp switch that can itself start or stop the growth. Only this cycle's own layers lend their curves, so another cycle on this face may crowd the same fragment differently. A molecule that may lie on top of the layer takes almost no room, so one that evaporates slowly can pile up past a layer. A metal complex's saddle is raised as its reactants are, and any other by the mean of its two sides. There are no hydrogen bonds between unlike species, so NH3 and H2O are hindered too much. In 5678 of our rev-vdW-DF2 calculations of a fragment or a saddle in a layer of another, made after this rule was chosen, the mean rise was 0.52 eV, and 0.80 eV by this rule, whose mean error was 0.50 eV (77% of the rises' mean size). 40% of those layers were of O, CO, Cl or F, and 75% on pure metals. A full layer can jam, since a step's products need their whole size in it, which can give a false lack of growth. Growth can be very sensitive to those sizes: making one residue 7% smaller cut one cycle's a hundredfold, and giving fragments that differ only in H their own sizes, in place of one, moved some onsets by over 200 K, in several functionals alike. The model also assumes that H crowds only H, that bare metal atoms crowd only each other, that a co-reactant's own O, N, halogen, Si, B, Al or Zn species crowd only each other (but for O beside a halide or oxide precursor), and that all the rest crowd each other. In DFT's layers those groups do crowd each other. The assumption stands in for a real layer's defects and for reactions on top of it, so the groups' amounts can add up to more than a real face holds. One further run has a single group."}, "checks_against_measurements": ["This model missed our pass mark against published processes (70% of each outcome right, and temperatures within 50 K, better than guessing their median and 75% in order). So did an earlier version, whose cases guided its changes. It ran at its own doses, on flat faces, and is fitted to no case, but wasn't built blind to any. Growth counted, self-limited or not, at any temperature that the paper tried, unless one foreign solid stayed favoured. The figures are rev-vdW-DF2's. Its new cases are too few for a pass. Of 6 processes that grew the metal, it grew it in 3, but all of those are just old cases with one more dose. In 6 that grew an oxide or a nitride, it grew no metal, but nothing else either. For 7 precursors, its temperatures of decomposition were a mean 219 K from the published ones (42% of the absolute temperature; +162 K with its sign), or 120 K (23%; +40 K) if their carbon can become graphite, against 85 K for guessing their median. Many of the published ones are only upper bounds, and one is disputed. On the old cases, which are no test of the changes, it grew the metal in 19 of the 24 that did (RPBE in 4, and rev-vdW-DF2 in 2 if every adsorbate crowds every other), and wrongly in 3 of the 11 that didn't. It was off by 78 K (16%; +58 K) in 18 lowest reported temperatures of growth, against 47 K for guessing, and by 267 K (50%; +255 K) in 8 of decomposition, or 126 K (24%; +37 K) with graphite, against 86 K. Temperatures outside 50 to 650 °C count as those ends, and without graphite 9 of the 15 precursors didn't decompose below 650 °C. Most of the processes that grew the metal burn the ligands of Ru, Rh or Ir, and none confirms the model's growth from a chloride, or of a silicide or an aluminide.", "Against the tabulated enthalpies of 26 whole reactions of 12 precursors (halides, carbonyls and RuO₄), for each molecule of precursor, the mean absolute error was 1.57 eV (47% of the mean size) in rev-vdW-DF2, 1.59 (47%) in r²SCAN+rVV10, 1.94 (57%) in optB88-vdW and 1.76 (52%) in RPBE. Every one was too far uphill in every method, so the methods' spread doesn't show this error. VASP repeated three of them in all but RPBE, and was a further 0.05 to 0.36 eV uphill (2% to 13% of the error). In rev-vdW-DF2, 93 differences between them of over 0.3 eV (5.1 on average) were 15% off, and 95% had the right sign. So rev-vdW-DF2 missed our pass mark (0.5 eV and 15%). For 3 that burn two precursors' ligands, the mean absolute error was 5.53 eV (8.9% of the mean size) in rev-vdW-DF2, 4.46 (7.1%) in r²SCAN+rVV10, 5.67 (9.1%) in optB88-vdW and 4.88 (7.8%) in RPBE. So rev-vdW-DF2 missed our pass mark (the same).", "Against 15 barriers of small molecules on Ru, Rh, Ir and NiAl, derived from measurements (three are those of functionals that match molecular beams, one of them RPBE), the mean absolute error was 0.41 eV (46% of the mean size) in rev-vdW-DF2, 0.50 (55%) in r²SCAN+rVV10, 0.35 (39%) in optB88-vdW and 0.16 (18%) in RPBE. On average rev-vdW-DF2 put the 7 from the gas 0.56 eV (77%) too low, the 5 splittings on the surface 0.29 eV (31%) too low and the 3 recombinations 0.28 eV (22%) too high. In rev-vdW-DF2, 29 differences between them of over 0.2 eV (0.87 on average) were 58% off, and 86% had the right sign. So rev-vdW-DF2 missed our pass mark (0.2 eV and 25%, with differences under 50% off and 85% right in sign). RPBE met it. Trends between faces are barely tested. No measured case had a halogen, a precursor or a large ligand, or was on Mo or a silicide.", "Against 9 binding energies of H, O and small molecules on Ru, Rh and Ir, derived from measurements, the mean absolute error was 0.33 eV (29% of the mean size) in rev-vdW-DF2, 0.49 (43%) in r²SCAN+rVV10, 0.33 (29%) in optB88-vdW and 0.29 (25%) in RPBE. In rev-vdW-DF2, all of them were too strong. RPBE's error is mostly that of NH₃ and two alkanes, which it binds too weakly or not at all. In rev-vdW-DF2, 7 differences between them of over 0.2 eV (0.61 on average) were 25% off, and 100% had the right sign. So rev-vdW-DF2 missed our pass mark (0.2 eV and 25%, with differences under 50% off and 85% right in sign). Trends between faces are barely tested. No measured case had a halogen, a precursor or a large ligand, or was on Mo or a compound."], "this_network": {"fragments": 18, "steps": {"with a saddle": 18, "with no saddle on their lowest proposed path": 1, "with an estimated top": 2, "dropped, since a fragment of theirs falls apart by itself": 1, "left out for want of a value": 1}, "layers": 4, "left_out": ["AlI* + H* → Al* + HI*"]}, "how_steps_are_given": "Each functional's list is the reaction energy and the barrier (electronic, in eV), and log10 of the rate constant per second at 200, 300 and 400 °C. All are for the bare face, and count from reactants that lie apart, so crowding changes them. A rate is the constant times each reactant's coverage, and a landing's is for one site at its dose's pressure. The bonds and the prefactor are rev-vdW-DF2's, and the prefactor goes with the electronic barrier at 300 °C. The lists of fastest steps rank only scissions, chosen transfers and desorption, and not additions or most other reverse steps, which may be faster.", "cycle": {"simulation": "rev-vdW-DF2's at 125 °C", "outcome": "unlimited growth, off the film's composition", "its last cycle's balance for each Cu atom, to two figures, without traces but with side reactions, which an endless supply of gas can make huge": "0.33 [CuI]3(g) → Cu(s) + 0.5 I2(g)", "doubt": "For its gases to leave at 125 °C, the model's crowding has to weaken their binding: I2's by at least 2.1 eV. On a real face they may stay, or react in another way.", "route": "One closed route along that cycle's net flows, for one unit of Cu. Others run beside it, so its net reaction needn't be the balance. On balance this route takes up no AlI3 and H2.", "net": {"reaction": "1/3 [CuI]3(g) → Cu(s) + 1/2 I2(g)", "electronic energy, and free energy at 200, 300 and 400 °C with each gas at 1 bar, in eV": {"rev-vdW-DF2": [0.11, 0.09, 0.09, 0.09], "r²SCAN+rVV10": [0.06, 0.04, 0.04, 0.04], "optB88-vdW": [0.14, 0.12, 0.12, 0.12], "RPBE": [0.4, 0.38, 0.37, 0.37]}, "agreement": "The functionals agree on the sign at 300 °C, where they differ by up to 0.33 eV, or 213% of its mean size.", "by_other_methods": {"about": "Enthalpy at 298 K, partly from measurement. The gases and the solid's free atoms are in each method, in Gaussians, with rev-vdW-DF2's vibrations. The atoms condense by their elements' measured enthalpies of sublimation (CRC Handbook, 2000), and a compound forms from its elements in rev-vdW-DF2. It has no spin–orbit coupling, whose lowering of a heavy atom would put deposition further downhill. No rate or simulation uses it. Against the tabulated enthalpies of 12 reductions of gaseous halides and oxides by H₂, the mean absolute error was 0.46 eV (20% of the mean size) in ωB97M-V, 0.55 (23%) in ωB97M(2) and 0.35 (15%) in CCSD(T). So ωB97M-V missed our pass mark (0.5 eV and 15%). On the 26 reactions by which the slabs' methods were checked, the mean absolute error was 0.72 eV (21% of the mean size) in ωB97M-V, 0.85 (25%) in ωB97M(2) and 0.32 (9.4%) in CCSD(T). On the 3 that burn ligands, the mean absolute error was 1.68 eV (2.7% of the mean size) in ωB97M-V, 1.68 (2.7%) in ωB97M(2) and 0.32 (2.1%) in CCSD(T) (on the 1 that gave a value). No scored case had Rh or Ir.", "enthalpy_at_25_°C_eV": {"CCSD(T)": 0.59, "ωB97M-V": 0.39, "ωB97M(2)": 0.63}}}, "doses": [{"dose": "[CuI]3", "sum": "1/3 [CuI]3(g) → Cu(s) + 1/2 I2(g)", "steps": [{"step": "[CuI]3(g) → 3 CuI*", "times": "1/3", "rev-vdW-DF2": [-4.29, 0.0, 3.5, 3.5, 3.5], "r²SCAN+rVV10": [-4.46, 0.0, 3.5, 3.5, 3.4], "optB88-vdW": [-4.29, 0.0, 3.5, 3.5, 3.4], "RPBE": [-3.03, 0.0, 3.5, 3.5, 3.5]}, {"step": "CuI* → Cu* + I*", "rev-vdW-DF2": [0.22, 0.31, 8.7, 9.3, 9.7], "r²SCAN+rVV10": [0.01, 0.12, 10.7, 11.0, 11.1], "optB88-vdW": [0.21, 0.28, 9.0, 9.5, 9.9], "RPBE": [0.34, 0.42, 7.5, 8.3, 8.9], "bonds_at_the_saddle": "Cu–I 3.01 Å", "log10_prefactor": 12.0}, {"step": "2 I* → I2(g)", "times": "1/2", "note": "No minimum was found for I2*, whose pieces stand for it.", "rev-vdW-DF2": [3.45, 3.45, -20.8, -14.6, -10.2], "r²SCAN+rVV10": [3.87, 3.87, -25.3, -18.3, -13.3], "optB88-vdW": [3.46, 3.46, -20.9, -14.6, -10.3], "RPBE": [2.77, 2.77, -13.6, -8.6, -5.1], "log10_prefactor": 15.8}, {"step": "Cu* → Cu(s)", "reaction_energy_eV": {"rev-vdW-DF2": -0.4, "r²SCAN+rVV10": -0.4, "optB88-vdW": -0.36, "RPBE": -0.32}}]}]}, "competing_reactions": {"fastest_steps_of_each_reactant_and_ligand": {"CuI*": [{"step": "CuI* → Cu* + I*", "values": "as above"}, {"step": "CuI* + Al* → AlI* + Cu*", "note": "Its top is the highest of several saddles.", "rev-vdW-DF2": [0.44, 0.44, 8.2, 9.1, 9.7], "r²SCAN+rVV10": [0.37, 0.37, 9.0, 9.7, 10.1], "optB88-vdW": [0.41, 0.41, 8.5, 9.4, 10.0], "RPBE": [0.55, 0.55, 7.1, 8.2, 8.9], "bonds_at_the_saddle": "Cu–I 2.50 Å, I–Al 3.18 Å", "log10_prefactor": 13.0}, {"step": "AlI2* + CuI* → AlI3* + Cu*", "note": "Its top is the highest of several saddles.", "rev-vdW-DF2": [0.34, 0.52, 6.7, 7.7, 8.4], "r²SCAN+rVV10": [0.28, 0.64, 5.5, 6.6, 7.5], "optB88-vdW": [0.3, 0.52, 6.7, 7.7, 8.3], "RPBE": [0.35, 0.55, 6.4, 7.4, 8.1], "bonds_at_the_saddle": "Cu–I 3.63 Å, Al–I 2.58 Å", "log10_prefactor": 12.3}, {"step": "CuI* → CuI(g)", "rev-vdW-DF2": [3.19, 3.19, -17.3, -11.5, -7.5], "r²SCAN+rVV10": [3.51, 3.51, -20.7, -14.3, -9.9], "optB88-vdW": [3.18, 3.18, -17.2, -11.5, -7.5], "RPBE": [2.55, 2.55, -10.5, -5.9, -2.7], "log10_prefactor": 16.5}], "AlI3*": [{"step": "AlI3* → AlI2* + I*", "note": "Its lowest proposed path had no saddle. Any further barrier is the height of a pose on that path over the lowest one.", "rev-vdW-DF2": [-0.12, 0.1, 12.6, 12.8, 13.0], "r²SCAN+rVV10": [-0.27, 0.19, 11.6, 12.1, 12.4], "optB88-vdW": [-0.1, 0.13, 12.2, 12.5, 12.8], "RPBE": [-0.01, 0.25, 10.9, 11.5, 11.9], "log10_prefactor": 13.7}, {"step": "AlI3* + CuI* → AlI4* + Cu*", "note": "In DFT further bonds parted beyond its top.", "rev-vdW-DF2": [0.25, 2.9, 4.6, 5.8], "r²SCAN+rVV10": [0.33, 1.17, 0.2, 2.4, 3.9], "optB88-vdW": [0.22, 0.93, 2.7, 4.5, 5.7], "RPBE": [0.65, 1.1, 0.9, 3.0, 4.4], "bonds_at_the_saddle": "Cu–I 4.06 Å, Al–I 3.10 Å", "log10_prefactor": 12.7}, {"step": "AlI3* → AlI3(g)", "rev-vdW-DF2": [2.18, 2.18, -5.3, -1.5, 1.2], "r²SCAN+rVV10": [2.13, 2.13, -4.9, -1.1, 1.5], "optB88-vdW": [2.28, 2.28, -6.4, -2.3, 0.4], "RPBE": [1.3, 1.3, 4.1, 6.3, 7.8], "log10_prefactor": 17.7}], "H2*": [{"step": "H2* → H2(g)", "rev-vdW-DF2": [0.05, 0.05, 11.3, 11.2, 11.2], "r²SCAN+rVV10": [0.05, 0.05, 11.3, 11.3, 11.2], "optB88-vdW": [0.06, 0.06, 11.2, 11.1, 11.1], "RPBE": [-0.01, 0.0, 12.0, 11.8, 11.6], "log10_prefactor": 11.7}, {"step": "H2* → 2 H*", "rev-vdW-DF2": [-0.13, 0.63, 3.9, 4.9, 5.5], "r²SCAN+rVV10": [-0.1, 0.56, 4.7, 5.5, 6.0], "optB88-vdW": [-0.22, 0.68, 3.5, 4.5, 5.2], "RPBE": [-0.07, 0.73, 2.8, 4.0, 4.7], "bonds_at_the_saddle": "H–H 1.10 Å", "log10_prefactor": 10.4}, {"step": "H2* + I* → HI* + H*", "note": "Its top isn't a converged saddle, but is held where a learned potential's was.", "rev-vdW-DF2": [1.34, 1.36, -3.6, -1.2, 0.5], "r²SCAN+rVV10": [1.55, 1.56, -5.8, -3.0, -1.1], "optB88-vdW": [1.31, 1.32, -3.2, -0.9, 0.7], "RPBE": [1.31, 1.31, -3.1, -0.7, 0.9], "log10_prefactor": 10.7}]}, "the_precursor_alone": {"about": "One dose and purge of the precursor on the clean face at 400 °C, in rev-vdW-DF2's simulation.", "gases_given_off_less_taken_up_per_nm2": {"I2(g)": 3800, "[CuI]3(g)": -2600, "AlI3(g)": 10, "I(g)": 2.8, "[CuI]2(g)": -0.62, "[CuI]4(g)": -0.51, "CuI(g)": -0.5}, "left_on_each_nm2": {"Cu*": 7.0, "I*": 6.0}, "doubt": "For its gases to leave at 400 °C, the model's crowding has to weaken their binding: I2's by at least 1.2 eV. On a real face they may stay, or react in another way.", "one_of_its_routes": "[CuI]3(g) → 3 Cu(s) + 3/2 I2(g)", "steps": [{"step": "[CuI]3(g) → 3 CuI*", "values": "as above"}, {"step": "CuI* → Cu* + I*", "times": "3", "values": "as above"}, {"step": "2 I* → I2(g)", "times": "3/2", "values": "as above"}, {"step": "Cu* → Cu(s)", "times": "3", "values": "as above"}]}, "by_thermodynamics": {"about": "Each reactant's most favourable overall reaction by itself or with the film, whatever its rate, among the calculated solids and this network's gases, by rev-vdW-DF2's free energy at 300 °C.", "[CuI]3": {"reaction": "4 CuAl2(s) + [CuI]3(g) → AlI3(s) + 7 CuAl(s)", "electronic energy, and free energy at 200, 300 and 400 °C with each gas at 1 bar, in eV": {"rev-vdW-DF2": [-4.59, -3.45, -3.22, -3.0], "r²SCAN+rVV10": [-5.38, -4.24, -4.02, -3.8], "optB88-vdW": [-4.88, -3.74, -3.52, -3.29], "RPBE": [-2.66, -1.52, -1.29, -1.07]}, "agreement": "The functionals agree on the sign at 300 °C, where they differ by up to 2.73 eV, or 91% of its mean size."}, "AlI3": "none", "H2": "none"}, "decomposition_in_the_gas": {"method": "Single points in Gaussian bases in our DFT code, on PBE0-D3(BJ) structures, for the single steps that a search with the learned potential OrbMol-v2 found likeliest. Saddles have transition-state theory's rates, and bonds that break without one a ceiling, from rejoining at every collision. The rates are for 10 Pa of the vapour in 100 Pa of N2, and are forward ones alone, so less is lost where the products rejoin. Surfaces, chains and routes of several steps aren't counted, and can be far faster. Against 5 measured rates of silanes' and aluminium alkyls' eliminations at high pressure, the rates were off by a mean factor of 18.1 in ωB97M-V, 19.8 in PBE0-D3(BJ) and 86.0 in r²SCAN-D4. As free-energy barriers, in ωB97M-V, 8 differences between them of over 0.2 eV (0.68 on average) were 29% off, and 100% had the right sign. So ωB97M-V missed our pass mark (tenfold, with differences under 50% off and 85% right in sign). No transition metal's rate was checked, nor the slowing at low pressure. These rates aren't in the simulation.", "[CuI]3": {"fastest_at_400_°C": "CuI → Cu + I", "doubts": ["These are the rates of the route through single CuI alone, and neither the vapour's rate nor a ceiling on it: at 300 °C it's mostly oligomers, which may decompose far faster by themselves."], "log10 of the calculated channels' forward rate per second at 200, 300 and 400 °C": {"ωB97M-V": [-33.1, -24.8, -18.9], "PBE0-D3(BJ)": [-33.4, -25.0, -19.1], "r²SCAN-D4": [-36.4, -27.5, -21.3], "ωB97M(2)": [-36.5, -27.6, -21.3]}, "notes_on_the_results": {"doubts": ["The splitting of Cu2I2 or Cu3I3 or Cu4I4 isn't counted as decomposition. In ωB97M-V, under 0.1% of the formula units in 10 Pa are single CuI at 100 °C, and under 0.1% at 400 °C. The total lacks their reactions with each other, and the oligomers' own channels."]}}, "AlI3": {"fastest_at_400_°C": "AlI3 → AlI2 + I", "log10 of a ceiling on the calculated channels' forward rate per second at 200, 300 and 400 °C": {"ωB97M-V": [-21.0, -15.3, -11.3], "PBE0-D3(BJ)": [-20.9, -15.2, -11.2], "r²SCAN-D4": [-20.4, -14.8, -10.9], "ωB97M(2)": [-22.0, -16.1, -12.0], "CCSD(T)": [-21.9, -16.1, -12.0]}, "notes_on_the_results": {"doubts": ["The splitting of Al2I6 isn't counted as decomposition. In ωB97M-V, 14.1% of the formula units in 10 Pa are single AlI3 at 100 °C, and 100% at 400 °C. The total lacks their reactions with each other, and the oligomers' own channels."]}}, "H2": {"fastest_at_400_°C": "H2 → 2 H", "log10 of a ceiling on the calculated channels' forward rate per second at 200, 300 and 400 °C": {"ωB97M-V": [-39.8, -31.6, -25.8], "PBE0-D3(BJ)": [-38.0, -30.1, -24.5], "r²SCAN-D4": [-39.4, -31.3, -25.6], "ωB97M(2)": [-39.8, -31.6, -25.8], "CCSD(T)": [-40.2, -31.9, -26.1]}}}}, "simulated_growth": {"about": "Simulated every 25 °C. Growth is the metal's atoms a nm² in the last cycle, and counts from 0.15. It's unlimited, as in chemical vapour deposition, if it's over 30 or if a dose of the precursor by itself still deposits over a quarter as much after 200 to 1,900 s of it, on the shared steps, which lack any traps or routes that this cycle's add. That deposit may then still be changing, by tenfold or more. What one reactant deposits otherwise is named at about that share, and etching is a net loss of the metal. Such rates assume an endless supply of gas. Self-limited growth needn't be saturated, since the cycle may clear the residues that stop a reactant by itself. A window is where growth is self-limited, the metal's share of the deposit is within 9 at.% of the film's, the precursor doesn't go on depositing with its residues, and no foreign solid is named. One is named only if it's favoured at the end of every dose (in unlimited growth, of the precursor's), among the elements and the incomplete set of compounds, nearly all binary, that were calculated. The face also has to hold over one atom a nm² of each of its foreign elements, even if only in whole ligands, so a solid may be favoured within a window too. Of several, the one that gains most for each of its atoms is named, though another may be more stable. All four functionals put every checked deposition from a halide, a carbonyl or RuO4 too far uphill, by about half of its enthalpy's mean size, so a lack of growth, or etching, may be false even where they agree.", "doubt": "For this halide the functionals may err downhill. rev-vdW-DF2's enthalpy of 1/4 [CuI]4(g) → Cu(s) + 1/2 I2(g) at 25 °C is 0.16 eV, 62% under ωB97M-V's 0.42 (which uses the metal's measured sublimation), and optB88-vdW's is near it. So their growth, above all by the precursor alone, may be false or begin too cold. Any metal from the precursor by itself grows at this compound face's rates, though it would soon cover the face, so such growth may be false. In rev-vdW-DF2 CuI's dose is over 10,000 times its vapour pressure at 50 to 175 °C, so it would probably just condense there. The model doesn't let it, so any growth there may be false. Near or below the simulated amounts of Cu* and I*, DFT's layers rebuild the face or react, so their saturation is unsure, and a real face may go on reacting.", "rev-vdW-DF2": {"outcomes": {"50 to 100 °C": "no growth of CuAl2", "125 to 650 °C": "unlimited growth, off the film's composition"}, "°C": [100, 150, 200, 250, 300, 350, 400], "Cu in a cycle": [0.048, 1.1, 14, 100, 550, 2300, 7600], "Al in a cycle": [0, 0, 0, 0, 0, 0, 0.033], "Cu from the precursor alone": [0.047, 1.1, 14, 100, 550, 2300, 7600], "earlier_cycles_that_did_grow_where_the_last_doesn't,_if_ten_or_more": {"50 °C": 31}, "at_100_°C_where_the_cycles_give_no_growth": {"left_on_each_nm2": {"I*": 6.2, "Cu*": 5.3, "AlI4*": 1.8}, "most_limiting_step": "2 I* → I2(g), in the dose and purge of [CuI]3. Its barrier on the bare face is 3.45 eV. Made ten times faster both ways, it raises the growth a few cycles later from 0.048 to 0.21, the most of 2 tried that pile up no residue. Over the last 20 of 200 more cycles the mean growth is 0.21 with that haste, and 0.048 without."}}, "r²SCAN+rVV10": {"outcomes": {"50 to 200 °C": "no growth of CuAl2", "225 to 650 °C": "unlimited growth, off the film's composition"}, "°C": [100, 150, 200, 250, 300, 350, 400], "Cu in a cycle": [0, 0.0084, 0.12, 0.67, 4.1, 24, 110], "Al in a cycle": [0, 0, 0, 0, 0, 0, 0.03], "Cu from the precursor alone": [0, 0, 0.066, 0.58, 4.1, 24, 110], "earlier_cycles_that_did_grow_where_the_last_doesn't,_if_ten_or_more": {"75 °C": 43, "100 °C": 13}, "at_200_°C_where_the_cycles_give_no_growth": {"left_on_each_nm2": {"I*": 6.0, "Cu*": 1.9, "AlI4*": 1.8}, "most_limiting_step": "2 I* → I2(g), in the dose and purge of [CuI]3. Its barrier on the bare face is 3.87 eV. Made ten times faster both ways, it raises the growth a few cycles later from 0.12 to 0.3, the most of 2 tried that pile up no residue. Over the last 20 of 200 more cycles the mean growth is 0.3 with that haste, and 0.12 without."}}, "optB88-vdW": {"outcomes": {"50 to 100 °C": "no growth of CuAl2", "125 to 150 °C": "unlimited growth, off the film's composition, with solid CuI favoured", "175 to 650 °C": "unlimited growth, off the film's composition"}, "°C": [100, 150, 200, 250, 300, 350, 400], "Cu in a cycle": [0.049, 1.1, 14, 110, 560, 2300, 7700], "Al in a cycle": [0, 0, 0, 0, 0, 0, 0], "Cu from the precursor alone": [0.048, 1.1, 14, 110, 560, 2300, 7700], "at_100_°C_where_the_cycles_give_no_growth": {"left_on_each_nm2": {"Cu*": 8.7, "I*": 6.2, "AlI4*": 1.8, "H*": 0.058}, "most_limiting_step": "2 I* → I2(g), in the dose and purge of [CuI]3. Its barrier on the bare face is 3.46 eV. Made ten times faster both ways, it raises the growth a few cycles later from 0.049 to 0.22, the most of 2 tried that pile up no residue. Over the last 20 of 200 more cycles the mean growth is 0.22 with that haste, and 0.049 without."}}, "RPBE": {"outcomes": {"50 to 225 °C": "no growth of CuAl2", "250 to 325 °C": "unlimited growth, off the film's composition", "350 °C": "no growth of CuAl2; a dose converts or removes nearly all of the main solid within reach, so the amounts may depend on that assumed depth", "375 to 650 °C": "etching; a dose converts or removes nearly all of the main solid within reach, so the amounts may depend on that assumed depth"}, "°C": [100, 150, 200, 250, 300, 350, 400], "Cu in a cycle": [0, 0.0063, 0.058, 0.3, 0.79, -0.025, -4.9], "Al in a cycle": [0, 0, 0, 0.027, 0.2, -0.049, -9.8], "Cu from the precursor alone": [0, 0.0066, 0.061, 0.38, 1.6, 5.8, 17], "still_changing_in_the_last_cycle": "100 and 350 to 375 °C", "at_225_°C_where_the_cycles_give_no_growth": {"left_on_each_nm2": {"Cu*": 11, "CuI*": 2.3, "I*": 1.2}, "most_limiting_step": "2 I* → I2(g), in the dose and purge of [CuI]3. Its barrier on the bare face is 2.77 eV. Made ten times faster both ways, it raises the growth a few cycles later from 0.14 to 1.5, the most of 2 tried that pile up no residue. Over the last 20 of 200 more cycles the mean growth is 1.5 with that haste, and 0.14 without."}}, "rev-vdW-DF2, if every adsorbate crowds every other": {"50 to 100 °C": "no growth of CuAl2", "125 to 650 °C": "unlimited growth, off the film's composition"}, "rev-vdW-DF2, if a metal atom can join or leave the film with one halogen, as at a kink": {"50 to 100 °C": "no growth of CuAl2", "125 to 650 °C": "unlimited growth, off the film's composition"}}, "one_simulated_cycle": {"about": "Cycle 5 of rev-vdW-DF2's simulation at 125 °C, on each nm². Only the largest amounts are given.", "doses": [{"dose": "[CuI]3", "gases_given_off_less_taken_up": {"I2(g)": 0.12, "[CuI]3(g)": -0.084}, "left_after_its_purge": {"I*": 6.2, "Cu*": 5.5, "AlI4*": 1.8}, "change_in_solids": {"Cu(s)": 0.25}}, {"dose": "AlI3", "gases_given_off_less_taken_up": {}, "left_after_its_purge": {"I*": 6.2, "Cu*": 5.5, "AlI4*": 1.8}, "change_in_solids": {}}, {"dose": "H2", "gases_given_off_less_taken_up": {}, "left_after_its_purge": {"I*": 6.2, "Cu*": 5.5, "AlI4*": 1.8}, "change_in_solids": {}}]}, "simulated_window_up_to_400_°C": {"rev-vdW-DF2": "none", "r²SCAN+rVV10": "none", "optB88-vdW": "none", "RPBE": "none", "agreement": "No functional has one.", "rev-vdW-DF2, if every adsorbate crowds every other": "none", "rev-vdW-DF2, if the steps whose tops weren't found have no barrier": "none", "rev-vdW-DF2, if a metal atom can join or leave the film with one halogen, as at a kink": "none"}}